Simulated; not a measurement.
{"formula": "RbOH·H2O", "space_group": "Cmc2_1", "property": "orbital make-up of the electronic states", "method": {"name": "r²SCAN, with Löwdin's projections of the states", "program": "our DFT code", "known_error": "In our tests on 61 crystals, our DFT code and VASP agreed within 0.05 eV on a centre and 1 point on a share nine times in ten, but another choice of orbitals often changes a share by 10 to 60% of itself, and typically moves a centre by 0.1 eV, or by 0.3 for an early metal's d and 0.7 for a metal's p."}, "notes": ["Our DFT code projects the states on free atoms' orbitals, made orthogonal by Löwdin's method, and our own script averages over energy, so counts and shares are approximate.", "A shell's centre is the mean energy of the middle 80% of its filled states, over all its element's atoms, and its marks are the means around their 10% and 90% points. Its count includes its share of the bonds, so a formally empty shell has one too.", "What a shell has below the lowest energy that is counted, as in the 2s bands of N, O and F, is left out, so its count can be short.", "Energies are from the valence-band top, and states are counted down to −12 eV, or −17 for Rb 4p. A shell may have gaps between its marks, so its centre is a mean and needn't be a level. Weight in a distant band can pull a mark far out, and the centre too.", "The shares of the highest filled and the lowest empty state are means over any states that are degenerate with them. Those within 0.3 eV can differ, since a flatter band nearby can outweigh that state.", "These states are calculated without spin–orbit coupling, which would split Rb 4p.", "The remaining notes are on the crystal's structure and ground state.", "The gap in r²SCAN is typically 20 to 30% too narrow, by our tests."], "caution": "Some of these results are doubtful; see the notes after them.", "values": {"filled_shells": {"Rb 4p": {"electrons_per_atom": 6.0, "centre_eV": -8.8, "lower_mark_eV": -9.0, "upper_mark_eV": -8.5}, "O 2p": {"electrons_per_atom": 5.1, "centre_eV": -2.05, "lower_mark_eV": -6.2, "upper_mark_eV": -0.1}, "H 1s": {"electrons_per_atom": 0.4, "centre_eV": -5.61, "lower_mark_eV": -7.0, "upper_mark_eV": -3.2}}, "shares_within_0.3_eV_of_the_valence_band_top_percent": {"O 2p": 97, "H 1s": 1, "the rest": 3}, "shares_within_0.3_eV_of_the_conduction_band_bottom_percent": {"H 1s": 8, "O 2p": 2, "the rest": 90}, "shares_of_the_highest_filled_state_percent": {"O 2p": 98, "H 1s": 1, "the rest": 2}, "shares_of_the_lowest_empty_state_percent": {"H 1s": 8, "O 2p": 1, "the rest": 91}}, "structure": {"cell": {"a": 4.225, "b": 10.909, "c": 5.973}, "sites": [["Rb", "4a", 0, 0.1526, 0], ["O", "4a", 0, 0.1592, 0.4905], ["O", "4a", 0, 0.4666, 0.1015], ["H", "4a", 0, 0.4892, 0.2582], ["H", "8b", 0.1914, 0.1088, 0.5355]], "relaxed_in": "r²SCAN", "starting_structure": "a calculated one from the Materials Project"}, "ground_state": {"method": "r²SCAN", "program": "our DFT code", "energy_above_hull_meV_per_atom": 0, "magnetic_order": "none"}, "notes_on_the_results": {"notes": ["The highest energy at which Rb 4p holds most of the states is −8.60 eV, and the next band begins 1.65 eV above that.", "The rest of the states lies in shells that aren't named, such as most elements' outer s, or in no orbital, as between the atoms. At the conduction-band bottom it is so large that the named shells are a poor description. Most metals' empty p shells aren't projected on, so their neighbours' counts and shares take in part of that weight."]}, "run_times": {"this_property": ["Our DFT code, r²SCAN single point with density of states (12 atoms, 245 k-points, 1,960-point k-mesh for the density of states): 20 s on 16 vCPUs (AMD EPYC)."]}}